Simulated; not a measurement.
{"formula": "CrPd4Au", "space_group": "C2/m", "property": "Mössbauer parameters", "of": {"nucleus": "197Au"}, "method": {"name": "r²SCAN", "program": "dft", "known_error": "Those of linear gold(I) were 11 to 38% too small, and those of square-planar gold(III) up to 1.9 mm/s off, most of all where the measured one is near zero. These runs use the DFT code's usual PAW data, as the ground state did."}, "notes": ["The hyperfine field rests on the calculated magnetic order, leaves out its orbital and dipolar parts, which can be as large, and isn't given as a value. It has hardly been tested at this nucleus, and may be several times off.", "Spin–orbit coupling is left out, which can move the gradients at and beside Au. In our tests it moved some heavy elements' by next to nothing, and Bi's in Bi₂Se₃ by over half.", "The gradients are those of the magnetic state, whose order, uneven filling of the orbitals or slight distortion can give a site a gradient or an asymmetry that the structure's symmetry forbids.", "The remaining notes are on the crystal's structure and ground state.", "r²SCAN puts the magnetic metals Cr, Fe and Co too low in energy beside many of their compounds, so one that has been made can seem unstable, most of all where that element is among its competing phases.", "r²SCAN can give a metal moments that are too large, or that the real one lacks, and can choose the wrong order."], "values": {"sites": {"Au": {"isomer_shift_mm_per_s": null, "quadrupole_splitting_mm_per_s": 0.8, "Vzz_1e21_V_per_m2": 7.32, "asymmetry": 0.4, "Vzz_axis": "towards a neighbouring Cr", "contact_hyperfine_field_T": null}}}, "structure": {"cell": {"a": 4.805, "b": 8.383, "c": 4.797, "beta": 108.63}, "sites": [["Cr", "2a", 0, 0, 0], ["Pd", "4g", 0, 0.3329, 0], ["Pd", "4h", 0, 0.1648, 0.5], ["Au", "2d", 0, 0.5, 0.5]], "relaxed_in": "r²SCAN", "starting_structure": "a calculated one from the Alexandria database"}, "ground_state": {"method": "r²SCAN", "program": "dft", "energy_above_hull_meV_per_atom": 22, "magnetic_order": "antiferromagnetic"}, "notes_on_the_results": {"notes": ["The parameters are for atoms at rest. Velocities are for the γ ray of 77.3 keV. The splitting has the sign of eQVzz, for the ground level's tabulated quadrupole moment Q of +547 mb (Stone, IAEA, INDC(NDS)-0833, 2021).", "At Au the isomer shift comes out as +1.81 mm/s.", "At Au the calculation gives a contact hyperfine field of zero.", "By Löwdin's projections in the DFT code, Au's d orbitals hold 9.68 electrons, and dxy + dx²−y² − (dxz + dyz)/2 − dz² is +0.02, with z along the axis of Vzz. These counts move charge from anions to cations, so they compare only between sites with like neighbours, and to about 0.03 electron. A positive imbalance makes Vzz more positive, but uneven p orbitals, which aren't counted, often outweigh it.", "The isomer shift is against a source in Pt, from the density at the nucleus by a straight line that is fitted to the measured shifts of 12 sites. It misses those by nearly a fifth of their range, so the shift isn't given as a value."]}, "run_times": {"this_property": ["r²SCAN single point with electric field gradients (12 atoms, 1,100 k-points, spin-polarised): 1.7 min on 16 vCPUs (Intel Xeon).", "r²SCAN single point with electric field gradients on a coarser k-mesh as a check (12 atoms, 512 k-points, spin-polarised): 66 s on 16 vCPUs (Intel Xeon).", "r²SCAN single point (12 atoms, 512 k-points, spin-polarised): 43 s on 16 vCPUs (AMD EPYC).", "Together these used 56 vCPU-minutes."]}}